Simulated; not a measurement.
{"formula": "ZrTaNb3", "space_group": "Cmcm", "property": "electric field gradients and quadrupole couplings", "method": {"name": "r²SCAN", "program": "dft", "known_error": "In our tests on 74 crystals, 83 quadrupole couplings of various elements lay typically 10% from the measured ones, and within 25% four times in five, though small ones can be far off."}, "notes": ["The gradients are for atoms at rest. Vzz is the tensor's principal value of largest size. A coupling is the size of eQVzz/h, for the isotope's tabulated quadrupole moment Q (Stone, IAEA, INDC(NDS)-0833, 2021). A site's number counts its element's sites in the structure's order.", "Spin–orbit coupling is left out, which can move the gradients at and beside Ta. In our tests it moved some heavy elements' by next to nothing, and Bi's in Bi₂Se₃ by over half."], "caution": "Some of these results are doubtful; see the notes after them.", "structure": {"cell": {"a": 4.7, "b": 16.944, "c": 4.744}, "sites": [["Zr", "4c", 0, 0.0535, 0.25], ["Ta", "4c", 0, 0.2496, 0.25], ["Nb", "4c", 0, 0.4438, 0.25], ["Nb", "4c", 0, 0.6546, 0.25], ["Nb", "4c", 0, 0.8459, 0.25]], "relaxed_in": "r²SCAN", "starting_structure": "a calculated one from the Alexandria database"}, "values": {"sites": {"Zr": {"Vzz_1e21_V_per_m2": 2.33, "asymmetry": 0.25, "isotope": "91Zr", "quadrupole_coupling_size_MHz": 9.92, "highest_NQR_line_MHz": 2.94}, "Ta": {"Vzz_1e21_V_per_m2": 2.2, "asymmetry": 0.62, "isotope": "181Ta", "quadrupole_coupling_size_MHz": 169, "highest_NQR_line_MHz": 34.7}, "Nb1": {"Vzz_1e21_V_per_m2": 3.07, "asymmetry": 0.22, "Vzz_axis": "along a", "isotope": "93Nb", "quadrupole_coupling_size_MHz": 23.7, "highest_NQR_line_MHz": 3.94}, "Nb2": {"Vzz_1e21_V_per_m2": -2.81, "asymmetry": 0.08, "Vzz_axis": "along c", "isotope": "93Nb", "quadrupole_coupling_size_MHz": 21.8, "highest_NQR_line_MHz": 3.63}, "Nb3": {"Vzz_1e21_V_per_m2": -1.94, "asymmetry": 0.55, "Vzz_axis": "along a", "isotope": "93Nb", "quadrupole_coupling_size_MHz": 15.0, "highest_NQR_line_MHz": 2.44}}}, "ground_state": {"method": "r²SCAN", "program": "dft", "energy_above_hull_meV_per_atom": 72, "magnetic_order": "none"}, "notes_on_the_results": {"notes": ["By Löwdin's projections, Nb1's d orbitals hold 4.38 electrons, and dxy + dx²−y² − (dxz + dyz)/2 − dz² is −0.05, with z along the axis of Vzz; Nb2's d orbitals hold 4.40 electrons, and dxy + dx²−y² − (dxz + dyz)/2 − dz² is +0.03, with z along the axis of Vzz; Nb3's d orbitals hold 4.39 electrons, and dxy + dx²−y² − (dxz + dyz)/2 − dz² is +0.01, with z along the axis of Vzz. These counts move charge from anions to cations, so they compare only between sites with like neighbours, and to about 0.03 electron. A positive imbalance makes Vzz more positive, but uneven p orbitals, which aren't counted, often outweigh it.", "At Zr and Ta, a coarser mesh of k-points may change the gradient by up to a quarter, or by 0.04 × 10²¹ V/m² where it is small."]}, "run_times": {"this_property": ["r²SCAN single point with electric field gradients, 2 runs (10 atoms): 19 s (1,080 k-points) and 30 s (2,240 k-points) on 16 vCPUs (AMD EPYC).", "r²SCAN single point (10 atoms, 540 k-points): 22 s on 4 vCPUs (AMD EPYC).", "Together these used 15 vCPU-minutes."]}}